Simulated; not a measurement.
{"formula": "Hf2TiNbN", "space_group": "P4/mmm", "property": "optical response and colour of a metal", "method": {"name": "r²SCAN", "program": "dft", "known_error": "In our tests on 21 metals, its reflectance near 633 nm missed the measured one by 4 percentage points in the median, but by 19 to 28 in copper, TiN and AuAl₂, and in an earlier test by 38 in VN."}, "notes": ["The spectrum is that of independent particles, without local fields or spin–orbit coupling. The free electrons' damping isn't calculated, but taken as 0.1 eV. The transitions between bands are smeared by 0.1 eV, and their lifetimes, which would smooth peaks and dips, are left out.", "A reflectance is a flat surface's at normal incidence, and the colour is that of its mirror reflection in daylight. They and ε are means over polarisations. The film is free-standing and has that mean ε, and the sunlight is AM1.5G. The sphere is far smaller than the wavelength, and a value for a range is a mean over photon energy.", "The lowest plasmon is taken as the first energy at which ε₁ rises through zero with an ε₂ under 2, or under 5 if that zero is sharp. The strongest peak of energy loss can lie far higher. Over 8 eV ε₁ often grazes zero, so the plasmon can be many eV wide, and another zero could have counted. Its energy hasn't been tested against measurement."], "structure": {"cell": {"a": 4.493, "c": 4.088}, "sites": [["Hf", "2e", 0, 0.5, 0.5], ["Ti", "1a", 0, 0, 0], ["Nb", "1c", 0.5, 0.5, 0], ["N", "1b", 0, 0, 0.5]], "relaxed_in": "r²SCAN", "starting_structure": "a calculated one from the Alexandria database"}, "values": {"unscreened_plasma_energy_of_free_electrons_eV": 4.35, "least_unscreened_plasma_energy_over_polarisations_eV": 4.3, "polarisation_of_plasmon_and_onset": "none, as they are those of the mean ε", "lowest_plasmon_eV": 12.75, "interband_onset_eV": null, "reflectance_percent": {"450 nm": 49, "550 nm": 54, "633 nm": 53, "650 nm": 54}, "permittivity_at_633_nm": {"ε1": 0.93, "ε2": 20}, "interband_ε2": {"0.5 eV": 47, "0.75 eV": 48, "1 eV": 37, "1.25 eV": 30, "1.5 eV": 26, "2 eV": 20, "3 eV": 16, "5 eV": 7.8}, "colour_CIELAB": {"L*": 78, "a*": -1, "b*": 5, "C*": 5}, "sunlight_absorbed_by_an_opaque_piece_percent": 42, "daylight_through_a_10_nm_film_percent": 24, "width_of_hyperbolic_range_eV": 0.0, "absorption_of_a_small_sphere_in_water_um2_per_um3": {"400 to 700 nm": 15, "700 to 1350 nm": 5.0}, "mean_interband_ε2_from_800_to_2500_nm": 38}, "ground_state": {"method": "r²SCAN", "program": "dft", "energy_above_hull_meV_per_atom": 79, "magnetic_order": "none"}, "notes_on_the_results": {"notes": ["The free electrons' plasma energy is 4.35 eV (4.4 across c and 4.3 along c). The mean ε₁ first rises through zero at 1.87 eV, but with an ε₂ of 20 that is too damped to count as a plasmon. The lowest zero that is sharp, or has little loss, is the plasmon at 12.75 eV.", "Up to 8 eV, the mean ε₂ of the transitions between bands has a local peak of 49 at 0.6 eV. It is already over 1 at 0.3 eV, the lowest energy that is looked at, so no onset is given. A clear window, in which it stays under 1 just above the plasmon, is looked for only where the plasmon lies under 5 eV.", "At 633 nm, by axis, ε is −0.85 + 18i across c and 4.5 + 24i along c.", "The absorption of a small sphere of it in water has no strong, clear peak between 0.5 and 5 eV, but rises to 65 μm² per μm³ by 5 eV. The sphere's plasmon needs ε₁ near −3.5 and a small ε₂.", "From 1.02 eV to 3.29 eV, ε₁ is negative for one polarisation and positive for another, and that is the widest of several such stretches. But to count as hyperbolic it has to be larger in size than ε₂ in both, and no such range is 0.05 eV wide. Within that stretch it comes nearest at 1.44 eV, where ε is −6.0 + 29i across c and 5.3 + 26i along c."]}, "run_times": {"this_property": ["r²SCAN single point with independent-particle optics (5 atoms, 686 k-points, 88 bands, k·p interpolation between the k-points): 47 s on 4 vCPUs (AMD EPYC)."]}}